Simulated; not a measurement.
{"formula": "Zn4OS3", "space_group": "P-43m", "property": "second-order optical susceptibility", "method": {"name": "r²SCAN perturbation theory to third order, for the electrons at low frequency with the ions held", "program": "The DFT code, with our own scripts for the figures over directions", "known_error": "In our tests on 17 crystals with gaps over 1.5 eV in r²SCAN, a main entry was typically 15% from the one measured with infrared light and at worst 3 times it, in NaNO₂, and small entries were far rougher."}, "notes": ["The response has local fields but no excitons, and keeps r²SCAN's own gap, which is about 1.5 eV on its k-mesh, though a mesh can miss the band edges.", "d is half of χ⁽²⁾, in Voigt's notation with x, y and z along a, b and c. Symmetry, and Kleinman's at low frequency, gives the entries that aren't listed, and all change sign in the inverted crystal.", "A powder's d is Kurtz and Perry's root mean square over orientations, which ignores phase matching. The largest d is a size, without its sign.", "Miller's ratio is the powder's d over the cube of the mean linear susceptibility.", "A direction in square brackets is a lattice vector's.", "r²SCAN can make the gap of an oxide of Zn far too narrow and the electrons' response too large, as in our tests it made ZnO's d₃₃ three times what Zu et al. (arXiv:2304.14532) measured.", "The remaining notes are on the crystal's structure and ground state.", "The gap of an oxide of Zn, Cd, In or tetravalent Sn in r²SCAN is often half the real one."], "structure": {"cell": {"a": 5.178}, "sites": [["Zn", "4e", 0.2276, 0.2276, 0.2276], ["O", "1a", 0, 0, 0], ["S", "3c", 0, 0.5, 0.5]], "relaxed_in": "r²SCAN", "starting_structure": "a calculated one from the Open Quantum Materials Database"}, "values": {"powder_d_pm_per_V": 0.78, "largest_d_with_pump_and_harmonic_polarised_alike_pm_per_V": 1.07, "light_polarised_for_that_d": "along [111]", "d_pm_per_V": {"d14": 0.93}, "refractive_index": 2.32, "miller_ratio_pm_per_V": 0.009}, "ground_state": {"method": "r²SCAN", "program": "dft", "energy_above_hull_meV_per_atom": 79, "magnetic_order": "none"}, "run_times": {"this_property": ["r²SCAN DFPT Raman tensors and χ⁽²⁾ with their ground state (8 atoms, 5×5×5 k-mesh, 7×7×7 k-mesh for the density and further k-points of its own for the field's response): 1.8 min on 16 vCPUs (AMD EPYC)."]}}